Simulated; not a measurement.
{"formula": "CaSe", "space_group": "Fm-3m", "property": "relaxed structure and ground state", "method": {"name": "revPBE", "program": "dft", "in_general": "The crystal is relaxed with density functional theory in a plane-wave PAW code, using revPBE, a GGA functional, with spin. DFT starts from a learned potential's guess (PET-MAD or PET-OMat) where that lies near the starting structure, and from the starting structure too where the guess goes far. A few collinear magnetic orders are tried wherever a moment survives, and the relaxation keeps the starting symmetry unless such an order lowers it. All this is at 0 K, for perfectly ordered crystals, without zero-point energy, spin–orbit coupling, a Hubbard U or long-range dispersion forces."}, "structure": {"cell": {"a": 6.021}, "sites": [["Ca", "4a", 0, 0, 0], ["Se", "4b", 0.5, 0.5, 0.5]], "relaxed_in": "revPBE", "starting_structure": "a measured one from the Crystallography Open Database", "before_relaxation": {"space_group": "Fm-3m", "cell": {"a": 5.91}, "sites": [["Ca", "4a", 0, 0, 0], ["Se", "4b", 0.5, 0.5, 0.5]]}}, "values": {"volume_Å3_per_atom": 27.29, "density_g_per_cm3": 3.62, "formation_energy_eV_per_atom": -1.968, "band_gap_eV": 2.23, "least_direct_gap_eV": 3.11, "magnetic_order": "none"}, "measured": ["Measured at an unlisted temperature: a = 5.910 Å (Wyckoff, Crystal Structures, volume 1, 1963; COD 9008607). That cell is probably in the old kX units, and so may be 0.2% too short. The relaxed volume is 5.7% larger."], "notes_on_the_results": {"notes": ["Relaxed CaSe: space group Fm-3m, 2 atoms in the primitive cell, 27.29 Å³ per atom, 3.62 g/cm³", "Neighbours: Ca has 6 Se at 3.01 Å [CaSe₆ octahedron]. Se has 6 Ca at 3.01 Å.", "Formation energy: −1.968 eV per atom, from fcc Ca (space group Fm-3m) and trigonal Se (space group P3_121).", "Magnetism: no moments survive from a start with parallel spins.", "Band gap (revPBE): 2.23 eV, indirect, from Γ to X. The least direct gap is 3.11 eV, at X."]}, "run_times": {"this_calculation": ["The learned potential PET-MAD, first guess at the structure, which DFT may not use (2 atoms): 12 s on 4 vCPUs (Intel Xeon).", "revPBE single point, 2 runs (2 atoms): 1 s (6×6×6 k-mesh, spin-polarised) and 1 s (9×9×9 k-mesh) on 4 vCPUs (Intel Xeon).", "revPBE relaxation (2 atoms, 6×6×6 k-mesh, 4 steps): 2 s on 4 vCPUs (Intel Xeon).", "revPBE single point with band energies, 2 runs (2 atoms, 6×6×6 k-mesh): 1 s (bands at 46 k-points) and 1 s (bands at 6 k-points) on 4 vCPUs (Intel Xeon).", "Together these used 72 vCPU-seconds."]}}